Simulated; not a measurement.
{"formula": "Ba2SnS4", "space_group": "Ama2", "property": "piezoelectric response", "method": {"name": "r²SCAN+rVV10, from the Berry phases and stresses of strained cells, the Born charges and the vibrations at Γ, at 0 K, with the response to a field in r²SCAN", "program": "dft", "known_error": "In our tests of r²SCAN on three crystals like wurtzite, d₃₃ was 2 to 20% from the measured one, and a soft crystal's coefficients, or those whose electrons' and atoms' parts largely cancel, can be much further off."}, "notes": ["The coefficients are the independent ones of one domain, in Voigt's notation, with x along a and y in the plane of a and b. e is for a held strain, and d for a free crystal. Both change sign in the inverted crystal.", "The values leave out spin–orbit coupling.", "The remaining notes are on the crystal's structure and ground state.", "The gap in r²SCAN+rVV10 is typically 20 to 30% too narrow, by our tests."], "caution": "The crystal's structure or ground state is in some doubt; see the notes after the results.", "values": {"largest_longitudinal_e_C_per_m2": 0.37, "largest_longitudinal_d_pC_per_N": 12.2, "largest_shear_d_pC_per_N": 25.2, "size_of_hydrostatic_d_pC_per_N": 1.8, "largest_longitudinal_g_mV_m_per_N": 122, "largest_thickness_coupling_k2_percent": 2.6, "largest_shear_thickness_coupling_k2_percent": 9.6, "largest_clamped_film_e31f_C_per_m2": 0.56, "largest_harvesting_figure_GPa": 3.3, "e_C_per_m2": {"e15": -0.39, "e24": 0.1, "e31": -0.3, "e32": -0.04, "e33": 0.25}, "d_pC_per_N": {"d15": -25.2, "d24": 6.0, "d31": -9.3, "d32": 0.9, "d33": 6.6}, "elastic_constants_GPa": {"C11": 55.2, "C12": 21.7, "C13": 28.7, "C22": 43.4, "C23": 18.4, "C33": 76.0, "C44": 16.3, "C55": 15.4, "C66": 18.4}}, "structure": {"cell": {"a": 10.34, "b": 10.694, "c": 7.582}, "sites": [["Ba", "4a", 0, 0, 0], ["Ba", "4b", 0.25, 0.1885, 0.4589], ["Sn", "4b", 0.25, 0.2795, 0.9715], ["S", "4b", 0.25, 0.0791, 0.8226], ["S", "4b", 0.25, 0.4335, 0.7413], ["S", "8c", 0.0591, 0.2819, 0.1529]], "relaxed_in": "r²SCAN+rVV10", "starting_structure": "a calculated one from the Open Quantum Materials Database"}, "ground_state": {"method": "r²SCAN+rVV10", "program": "dft", "energy_above_hull_meV_per_atom": 13, "magnetic_order": "none"}, "notes_on_the_results": {"notes": ["The longitudinal e is largest in size along (x, y, z) = (0.85, 0.00, 0.52), at −0.37 C/m². Of that, −0.21 comes from the electrons with the atoms held, and −0.16 from the atoms' shifts, to which the vibration at 228 cm⁻¹ (82% S and 15% Ba, by kinetic energy) gives −0.15.", "A plate's most nearly longitudinal thickness vibration has a coupling k² of up to 2.6%, with the plate's normal along (x, y, z) = (0.87, 0.00, 0.48). Along it, the static permittivity with the cell held is 10.3, and the stiffness against stretching is 58 GPa. A shear thickness vibration's k² is up to 9.6%, with the normal along a. Its motion is along (x, y, z) = (0.00, 0.00, 1.00), with an e of 0.39 C/m² in size and a stiffness at zero field of 15.4 GPa. The static permittivity along that normal is 10.4.", "In a film that its substrate holds in the plane, the transverse coefficient e₃₁,f, which is the charge on its faces for a stretch in the plane, is up to 0.56 C/m² in size, with the film's normal along (x, y, z) = (0.89, 0.00, 0.46). With that normal, e₃₁,f is +0.56 C/m² for a stretch along (x, y, z) = (−0.46, 0.00, 0.89), against +0.10 for one across that. Of the +0.56, +0.27 comes from the electrons with the atoms held, and +0.29 from the atoms' shifts, to which the vibration at 228 cm⁻¹ (82% S and 15% Ba, by kinetic energy) gives +0.25. The harvesting figure e₃₁,f²/ε is up to 3.3 GPa, with the normal along (x, y, z) = (0.88, 0.00, 0.47), where the film's relative permittivity is 10.6.", "In size, the largest longitudinal d is 12.2 pC/N, along (x, y, z) = (0.85, 0.00, 0.53). The largest voltage coefficient g of a plate with electrodes on its faces, which is d over the free crystal's permittivity, both along its normal, is 122 mV m/N, along (x, y, z) = (0.84, 0.00, 0.54). The largest shear coefficient of any cut is 25.2 pC/N in size, with the field along a, and the shear in a plane that contains the field. The hydrostatic coefficient, which is the polarisation that an equal pressure on all sides gives, is 1.8 pC/N in size. For a field along the polar axis, in whichever sense gives the larger result, the least of the three principal strain coefficients is −6.6 pC/N.", "The remaining notes are on the crystal's structure and ground state.", "The crystal lies 13 meV per atom above another structure of this formula, one from the Materials Project in space group P2_1/c."]}, "run_times": {"this_property": ["r²SCAN+rVV10 finite-difference Γ-point phonons with their ground state (14 atoms, 48 k-points): 2.8 min on 16 vCPUs (Intel Xeon).", "r²SCAN DFPT permittivity and Born charges with their ground state (14 atoms, 48 k-points, further k-points of its own for the field's response): 28 s on 16 vCPUs (Intel Xeon).", "r²SCAN+rVV10 single point with Berry-phase polarisation, 7 runs (14 atoms, 48 k-points): 27 to 54 s each on 4 vCPUs (Intel Xeon), summing to 4.9 min.", "Together these used 71 vCPU-minutes."]}}